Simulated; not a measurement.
{"material": "amorphous Zn₇₈Sn₂₂ oxide", "nominal_atomic_percent": {"O": 54.95, "Sn": 9.91, "Zn": 35.14}, "how_its_cells_were_made": "The learned potential PET-MAD-S 1.6 cooled 6 melts of about 101 atoms (starting temperature 3000 to 3400 K) at 65 to 210 K/ps, with its pressure corrected to DFT's, to 45% of their starting temperature, and then to 300 K in a few ps. VASP, in r²SCAN+rVV10 without spin, then relaxed each glass's atoms and volume at 0 K. Springs kept the hot anions from pairing. So fast a quench leaves more disorder than a real glass has, and the composition may really crystallise or unmix.", "cell": "Number 2 of 6. One cell's values scatter about the glass's.", "atoms_in_the_cell": {"O": 55, "Sn": 10, "Zn": 35}, "structure": {"method": "A learned potential's quench, last relaxed in r²SCAN+rVV10 by our DFT code.", "cubic_cell_side_angstrom": 10.642, "positions_angstrom": {"O": [[5.94, 6.42, 3.63], [2.84, 2.15, 0.5], [1.23, 7.55, 0.79], [3.98, 6.02, 1.15], [10.25, 3.78, 4.54], [6.14, 2.29, 7.35], [7.41, 8.95, 4.67], [3.63, 9.58, 0.54], [5.75, 0.79, 9.66], [5.4, 3.03, 1.18], [9.42, 5.36, 10.29], [5.45, 7.81, 6.57], [4.74, 4.15, 9.43], [9.3, 8.01, 10.23], [3.22, 10.63, 8.58], [1.59, 4.99, 9.97], [6.13, 1.03, 4.15], [0.98, 0.65, 5.54], [8.08, 3.92, 2.3], [8.31, 6.39, 5.63], [2.84, 5.76, 7.35], [2.43, 3.93, 2.48], [8.96, 0.94, 4.56], [1.64, 9.37, 3.05], [10.6, 2.58, 10.27], [0.18, 4.91, 2.02], [3.69, 7.52, 9.28], [2.01, 4.06, 5.4], [0.23, 1.92, 2.38], [2.41, 8.57, 6.26], [3.19, 0.96, 3.2], [2.87, 6.21, 4.15], [6.45, 8.71, 9.34], [6.63, 9.41, 1.89], [9.26, 1.91, 7.43], [7.69, 3.47, 4.93], [7.38, 5.81, 8.2], [0.54, 10.36, 0.28], [8.5, 6.68, 2.9], [0.09, 7.04, 8.09], [4.04, 1.68, 5.85], [4.21, 9.09, 4.03], [7.57, 3.03, 9.64], [9.96, 8.89, 5.91], [9.43, 9.33, 2.94], [8.2, 1.29, 1.99], [0.21, 10.51, 8.03], [0.34, 6.78, 4.62], [4.78, 3.69, 3.85], [2.09, 2.55, 7.8], [6.96, 6.17, 0.69], [7.81, 10.41, 7.22], [10.14, 4.41, 7.59], [5.43, 4.59, 6.29], [8.52, 0.32, 10.01]], "Sn": [[1.12, 5.03, 3.85], [9.67, 0.17, 6.32], [1.25, 3.61, 0.84], [0.23, 6.65, 10.03], [7.66, 10.44, 3.33], [3.9, 2.6, 2.42], [9.17, 7.84, 4.37], [5.83, 2.75, 5.34], [7.47, 1.28, 8.55], [9.18, 2.61, 3.35]], "Zn": [[5.47, 5.06, 0.41], [6.53, 6.18, 6.44], [6.81, 7.47, 2.09], [1.95, 10.19, 7.15], [3.38, 5.54, 9.26], [0.26, 8.96, 1.7], [9.22, 3.5, 6.18], [4.59, 9.36, 9.45], [3.5, 9.77, 2.36], [6.72, 8.92, 7.42], [1.11, 0.53, 3.52], [0.49, 1.77, 8.55], [4.64, 2.32, 10.15], [7.6, 7.07, 9.75], [5.68, 8.06, 4.62], [3.95, 1.62, 7.79], [3.65, 5.08, 5.69], [6.98, 9.98, 0.11], [7.5, 5.22, 3.93], [2.05, 2.22, 5.78], [2.32, 0.23, 10.46], [4.41, 0.2, 4.68], [3.65, 7.57, 7.36], [1.44, 4.45, 7.48], [9.95, 9.61, 9.49], [0.77, 7.58, 6.43], [4.3, 5.65, 2.98], [2.41, 8.12, 4.31], [7.29, 2.74, 0.94], [9.86, 1.05, 0.78], [9.17, 6.12, 7.39], [9.32, 3.79, 9.26], [6.27, 4.17, 8.25], [8.91, 5.49, 1.46], [3.15, 7.61, 0.54]]}}, "density": {"method": "The volume that VASP's r²SCAN+rVV10 gave after the learned potential's quench.", "known_error": "It was 4% from the measured density (root mean square) in 45 oxide glasses and dense films.", "g_per_cm3": 6.0}, "thermal_conductivity": {"method": "Calculated by the harmonic theory of Allen and Feldman, in r²SCAN+rVV10 without spin, by our plane-wave PAW DFT code. That relaxed the cell's atoms again at its volume, to 0.003 eV/Å, and found its force constants by perturbation theory, at 500 eV and Γ. They were interpolated to 4×4×4 wavevectors, with the long-ranged forces of the Born charges. A mode's diffusivity sums its couplings to the others by the heat flux, and we gave that sum's delta function a Gaussian's standard deviation of 0.96 meV, which is four spacings of the lower half of the modes. The modes have Bose–Einstein statistics, and the structure is frozen at every temperature. Anharmonicity, the long free paths of sound waves, any electrons' heat and a film's interfaces are left out.", "known_error": "It usually reads low, and it failed its check on films. For about 55 bulk oxide glasses at room temperature, it gave a median 0.8 of the measured value, and 0.65 to 1.1 for eight in ten. About a quarter of those were measured as diffusivities, which we multiplied by our own heat capacities. For 19 oxide and nitride films the median was 0.8 too, but that range was 0.5 to 1.6, and it predicted the changes between one laboratory's films no better than assuming none. In–Zn and In–Ga–Zn oxides read 0.45 to 0.75, and no oxide of Hf or Zr could be checked. Other temperatures are nearly unchecked, and the cold values can be much lower still, as Si₃N₄'s was at 100 K.", "at_300_k_w_per_m_k": 0.796, "along_x_y_and_z_at_300_k_w_per_m_k": [0.76, 0.802, 0.827], "by_temperature_w_per_m_k": {"100 K": 0.475, "150 K": 0.609, "200 K": 0.697, "250 K": 0.756, "300 K": 0.796, "400 K": 0.844, "500 K": 0.87, "600 K": 0.885}}, "dielectric_response": {"method": "Perturbation theory in r²SCAN+rVV10 by our DFT code, on a shifted 2×2×2 mesh, with the ions' part from the harmonic modes at Γ. One soft mode can dominate that part in a cell.", "known_error": "These weren't themselves checked against measurements. In 356 oxide cells both constants were a median 2% above those of a method in VASP, whose static constant erred by about 25% against measured oxides. That one was 1.6 to 1.8 times too high for five of nine films with much La or Zr, and only 0.4 to 0.6 of the four highest measured constants, those of Nb₂O₅, SrTa₂O₆, LaLuO₃ and a bismuth borate.", "electronic_dielectric_constant": 4.39, "static_dielectric_constant": 14.5, "mean_born_charges_e": {"O": -2.08, "Sn": 4.01, "Zn": 2.13}}, "notes_on_the_results": {"remarks": ["1 of the 6 melts showed Bragg peaks at first, and ended amorphous only when cooled again, faster."]}, "run_times": ["r²SCAN+rVV10 relaxation, perturbation theory with a field and Allen–Feldman sums in our DFT code (100 atoms): 665 s on 16 vCPUs (AMD EPYC)."]}